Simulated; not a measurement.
{"title": "A matched pair for the selective deposition of Mo: MoCl₅, with SiMe₂Cl₂ as the inhibitor, on W(110) and on Si₃N₄", "precursor": "MoCl₅ [molybdenum pentachloride]", "inhibitor": "SiMe₂Cl₂ [dichlorodimethylsilane]", "series": ["Selective deposition: each precursor, after SiMe₂Cl₂ [dichlorodimethylsilane], on two surfaces. The first is bare W(110), and the second is amorphous Si₃N₄ with 4.3 NH₂ and 4.3 NH per nm²", "Selective deposition: MoCl₅ [molybdenum pentachloride], after each inhibitor, on two surfaces. The first is bare W(110), and the second is amorphous Si₃N₄ with 4.3 NH₂ and 4.3 NH per nm²"], "method": "Plane-wave PAW DFT, on periodic slabs. Learned potentials quenched any glass and proposed the poses and paths, and r²SCAN+rVV10 refined the lowest, so it gives the structures, bond lengths and charges. The other functionals' energies are single points on those structures, with hybrids only where the slab has a gap. A lower pose or path may exist, and only a few sorts of first reaction were searched. On a layer those were up to three sorts at what is left of the surface, and one attack on the inhibitor.", "known_errors": "Such calculations failed our test of whether they predict a measured selectivity. A kinetic rule, which we fixed beforehand, turned their energies into a call of growth on one surface, on the other, or with no selectivity. It was right for 22 of 50 published cases (44%), where always saying “no selectivity” is right for 25. Of the 25 selective cases it got 6 and had 3 backwards, and it called 9 of the other 25 selective. Where all the functionals agreed it was right for 19 of 38. On 24 further cases it got 11, as does that same guess. This tests the slabs, the energies and that rule together, and says nothing of any one energy's accuracy. The simpler comparisons of rates that are given here weren't tested themselves, and neither they nor the methods' agreement should be read as a forecast of whether or where a film grows. Each surface is one small, ideal patch, which is taken to stay as it is. A rate is that of the most reactive site that was found, however scarce, so a face with few such sites can seem as reactive as one with many. Steps, grain boundaries, dirt, later reactions, the precursor's decomposition in the gas and the growth of nuclei are left out, so a ratio of first steps' rates isn't a film's selectivity. This method's transition states missed our check against measurements: r²SCAN+rVV10 put 18 of 19, mostly of small molecules on silicon and metals, lower against the gas than experiments do, and was off by 0.38 eV on average (76% of their mean size, or 3.7 decades in a rate at 250 °C), and rev-vdW-DF2 by 0.30 eV (59%). A second check judged r²SCAN+rVV10's mean errors by pass marks that we fixed beforehand. Its measurements are mostly of small molecules, and its desorptions mostly of weakly bound ones, near 200 K. The 55 free-energy barriers to desorption from metals were 22% off, mostly too high, which passes, but is no better than guessing one value for all (rev-vdW-DF2 was 30% off, mostly too low, and misses). Without Au and Ag r²SCAN+rVV10's error is 32%, which would miss. The 31 on bare oxides and graphite were 18% off, which passes (rev-vdW-DF2 was 29% off, and misses). The 20 prefactors of desorption were 1.5 decades off, mostly too high, which only just passes, but is no better than guessing one value for all. The 16 free-energy barriers to a first reaction on metals were 26% off, mostly too low, which misses (rev-vdW-DF2 was 26% off, mostly too low, and misses). The 14 free-energy barriers to a layer's decomposition on metals were 51% off, mostly too high, which misses, and is no better than guessing one value for all (rev-vdW-DF2 was 50% off, and misses). The worst was four times too high, in a perfect layer that left its fragments no free site, and 3 more layers gave no value. The 10 chances that a precursor reacts at a collision were 4.2 decades off, too high in 8, which misses, and is no better than guessing one value for all (rev-vdW-DF2 was 4.0 decades off, too high in 8, and misses). About half of those references are our estimates from the dose that saturates a face, whereas the calculation is for its best site. The 12 chances that H₂ or CH₄ reacts at a collision with a metal were 1.6 decades off, too high in 12, which passes (rev-vdW-DF2 was 1.0 decades off, too high in 10, and passes). The 43 full layers' densities were 27% off, which misses. On metals the outcome was right for 42 of 43 molecules that react on heating, and 18 of 27 that leave whole, which misses. Another 5 of its slowest cases hadn't ended. No rate was checked for a precursor of Mo, Ru or Hf, on a native oxide, or for any precursor on a layer. The Si₃N₄ slab isn't in its lowest form. The values here count from the slab as it was prepared, unless they say otherwise.", "definitions": "Energies are electronic ones, in eV, with no zero-point term. A binding energy, a top and a reaction energy count from the surface and the molecule apart, and are negative where they lie lower. A reaction's top is its highest saddle, or what stands in for one, and its products may lie higher still. Its barrier is that top above the whole molecule's bound state, as it's given. No barrier was searched between that state and the gas or a path's start, so the desorption barrier is taken as the binding's size. A reaction's values are those of the site where its path was followed, and its product may lie lower at another. A table of the fastest reaction's rates takes each method's own fastest at each temperature. Where an earlier saddle is given, though, it does lie between the gas and the bound state, and the top is the highest after it. But on a layer each reaction's way in from the gas was followed too, and gives the top where it's the harder step. A layer's loss counts from the intact layer, with any co-reactant apart. It's that of one of the better-held molecules, so a weaker one may go sooner, and the last ones later. A method that has no value for it is given r²SCAN+rVV10's in the fates. Those and the uptakes are a freshly dosed layer's, before any co-reactant. A star marks what is bound to the surface, and ·H a molecule or ligand that has taken up a hydrogen.", "rates": {"about": "Rates are by transition-state theory, from each named method's energies on r²SCAN+rVV10's structures, with a value for each temperature. The spread is the range of the methods' logarithms. rev-vdW-DF2 and optB88-vdW are close kin, so their agreement shows little. Gases are ideal, with their translation, rigid rotation, symmetry number and spin. Calculated vibrations are r²SCAN+rVV10's harmonic ones, of the whole molecule and of the surface's light atoms that it engages. A small imaginary one counts as real, and any under 50 cm⁻¹ is raised to that. Vibrations from the clean face are r²SCAN+rVV10's harmonic ones for the same sort of state without the inhibitor, so they leave out any entropy that crowding takes. Estimated vibrations come from a rule of ours, which turns a gas's rigid motions into soft vibrations and is fitted to calculated ones, so their prefactors are only typical ones. On 919 calculated states, most of them outside that fit, it misses the free energy's thermal part by 12% on average (about 13-fold in a rate at 280 °C), and by far more with bulky ligands, so it's shifted to match a like calculated state where there is one. Every site is taken to cover 0.2 nm², to match the calculated one, to ignore its neighbours and to trap each molecule that strikes it while it's empty. Desorption follows from that by detailed balance. Where an earlier saddle lies between the gas and the bound molecule, desorption has to cross that too. “At once” marks a constant over kT/h, about 10¹³ s⁻¹, where this theory fails and no spread is given. A reaction's rate is how fast an unreacted site is converted for good, if that were its only reaction. A product can fall back until its by-product leaves, or until a further step uses it up, which is assumed to take a second. Only the time that a site spends unreacted is counted, so a rate can exceed that step's. A layer's group that leaves as a molecule counts as lost only once it's in the gas. The rate includes the wait for a molecule, so it can't exceed the collisions, and methods that all reach that limit may still differ on the barrier. Tunnelling, other conformers and a weakly bound molecule's free gliding are left out, so the spread isn't the whole error. These are single steps on an ideal face, and not rates of growth.", "celsius": [250, 400, 550], "pressures_Pa": {"inhibitor": 100}}, "surfaces": {"W(110)": {"is": "bare W(110)", "work_function_eV": {"r²SCAN+rVV10": 4.99}}, "Si₃N₄": {"is": "amorphous Si₃N₄ with 4.3 NH₂ and 4.3 NH per nm²", "note": "This is one patch of 1.2 nm² of one glass, whose sites differ from each other and from other patches'. Its top has tetrahedra that share an edge, which may be unusually reactive.", "slab's_band_edges_from_the_vacuum_eV": {"r²SCAN+rVV10": {"highest_filled": -4.53, "lowest_empty": -0.76}, "HSE06-D3(BJ)": {"highest_filled": -5.15, "lowest_empty": -0.75}}}}, "precursor_on_the_clean_surfaces": {"W(110)": {"cell": "1.13 nm², 64 atoms before the gas, 3×3 k-points and 510 eV", "doubts": ["Some of these results are doubtful; see the notes after them."], "whole_molecule": {"held_by": "4 bonds between its Mo and the face's W and 6 bonds between its Cl and the face's W", "shortest_distances_Å": {"its Mo to the face's W": 2.74, "its Cl to the face's W": 2.42}, "its_most_stretched_bond": "Mo–Cl, by 18%", "bader_charge_of_the_bound_molecule_e": -1.73, "binding_energy_eV": {"r²SCAN+rVV10": -6.79, "rev-vdW-DF2": -6.19, "optB88-vdW": -6.05, "spread": "0.74 eV (11%)"}, "vibrations": "calculated", "desorption": {"log10_prefactor_per_second_at_400_C": 18.0, "log10_rate_constant_per_second": {"r²SCAN+rVV10": [-46.1, -31.8, -22.7], "rev-vdW-DF2": [-40.3, -27.3, -19.1], "optB88-vdW": [-39.0, -26.3, -18.2], "spread": [7.1, 5.5, 4.5]}}}, "fastest_reaction_by_r²SCAN+rVV10_at_400_C": {"equation": "MoCl₅ → MoCl₄* + Cl*", "doubts": ["Some of these results are doubtful; see the notes after them."], "sort": "scission of its Mo–Cl bond", "lengths_at_its_top_Å": {"Mo–Cl, parting": 2.69}, "bader_charge_of_the_gas's_atoms_at_its_end_e": -1.92, "vibrations": "calculated", "log10_prefactor_per_second_at_400_C": 12.5, "notes_on_the_results": {"doubts": ["By r²SCAN+rVV10 at 400 °C its product mostly falls back, so its rate rests on the assumed further step, and would be higher if that is quicker, as when its parts move apart on the metal or one of them desorbs."]}}, "notes_on_the_results": {"doubts": ["The search for poses also met a reacted state (MoCl₅ → MoCl₃* + Cl* + Cl*) at about -7.4 eV in r²SCAN+rVV10, below the bound molecule and every product on the surface that is given. No path to it is given, so the molecule may be held more firmly than these values and rates suggest."]}}, "Si₃N₄": {"cell": "1.16 nm², 105 atoms before the gas, 1×1 k-points and 510 eV", "doubts": ["Some of these results are doubtful; see the notes after them."], "whole_molecule": {"held_by": "1 bond between its Mo and the face's N and 2 hydrogen bonds between its Cl and the face's H", "shortest_distances_Å": {"its Mo to the face's N": 1.88, "its Cl to the face's H": 2.08}, "its_most_stretched_bond": "Mo–Cl, by 10%", "bader_charge_of_the_bound_molecule_e": -0.68, "binding_energy_eV": {"r²SCAN+rVV10": -2.49, "rev-vdW-DF2": -2.27, "optB88-vdW": -2.47, "HSE06-D3(BJ)": -2.83, "spread": "0.56 eV (22%)"}, "vibrations": "calculated", "desorption": {"log10_prefactor_per_second_at_400_C": 18.3, "log10_rate_constant_per_second": {"r²SCAN+rVV10": [-4.3, 0.8, 3.9], "rev-vdW-DF2": [-2.2, 2.4, 5.2], "optB88-vdW": [-4.1, 0.9, 4.1], "HSE06-D3(BJ)": [-7.5, -1.8]}}}, "fastest_reaction_by_r²SCAN+rVV10_at_400_C": {"equation": "N–H* + MoCl₅ → N–MoCl₄* + HCl", "sort": "exchange of its Cl with the face's N–H", "lengths_at_its_top_Å": {"N–H, parting": 3.25, "Mo–Cl, parting": 3.53, "Mo–N, forming": 1.92}, "vibrations": "calculated", "log10_prefactor_per_second_at_400_C": 12.4, "notes_on_the_results": {"doubts": ["At its path's end the HCl has given its proton to another atom, so its desorption energy includes its forming again."]}}, "other_reactions": [{"equation": "MoCl₅ → MoCl₅*, with new covalent bonds", "notes_on_the_results": {"doubts": ["At 400 °C its product mostly falls back."]}}], "notes_on_the_results": {"doubts": ["One of the face's protons moved to, or well towards, another atom under the bound molecule. The binding includes that, and no barrier to it was searched for."]}}}, "inhibitor_on_the_clean_surfaces": {"W(110)": {"cell": "1.13 nm², 64 atoms before the gas, 3×3 k-points and 510 eV", "whole_molecule": {"held_by": "2 bonds between its Cl and the face's W", "shortest_distances_Å": {"its Cl to the face's W": 2.73}, "bader_charge_of_the_bound_molecule_e": -0.06, "binding_energy_eV": {"rev-vdW-DF2": -0.68, "optB88-vdW": -0.72}, "vibrations": "calculated", "desorption": {"log10_prefactor_per_second_at_400_C": 16.0, "log10_rate_constant_per_second": {"r²SCAN+rVV10": [9.2, 10.7, 11.7], "rev-vdW-DF2": [10.7, 11.9, 12.6], "optB88-vdW": [10.2, 11.6, 12.4], "spread": [1.2, 0.9]}}}, "fastest_reaction_by_r²SCAN+rVV10_at_400_C": {"equation": "SiMe₂Cl₂ → SiC₂H₆* + Cl* + Cl*, in which further bonds part too", "doubts": ["Some of these results are doubtful; see the notes after them."], "sort": "scission of its Si–Cl bond", "lengths_at_its_top_Å": {"Si–Cl, parting": 2.16}, "reaction_energy_eV": {"r²SCAN+rVV10": -3.67, "rev-vdW-DF2": -3.18, "optB88-vdW": -2.98, "spread": "0.69 eV (19%)"}, "vibrations": "calculated", "log10_prefactor_per_second_at_400_C": 12.1, "notes_on_the_results": {"doubts": ["Bonds other than its own changed too, and the energies include that.", "Its reaction energy is that of a lower form of the product, to which no way was calculated."]}}, "other_reactions": [{"equation": "SiMe₂Cl₂ → SiC₂H₆* + Cl* + Cl*", "doubts": ["Some of these results are doubtful; see the notes after them."], "r²SCAN+rVV10": {"reaction_energy_eV": -3.71}, "notes_on_the_results": {"doubts": ["Its reaction energy is that of a lower form of the product, to which no way was calculated."]}}]}, "Si₃N₄": {"cell": "1.16 nm², 105 atoms before the gas, 1×1 k-points and 510 eV", "whole_molecule": {"held_by": "1 bond between its Si and the face's N and 4 hydrogen bonds between its Cl and the face's H", "shortest_distances_Å": {"its Si to the face's N": 1.84, "its Cl to the face's H": 2.4}, "its_most_stretched_bond": "Si–Cl, by 15%", "bader_charge_of_the_bound_molecule_e": -0.04, "binding_energy_eV": {"r²SCAN+rVV10": -0.58, "rev-vdW-DF2": -0.52, "optB88-vdW": -0.68, "HSE06-D3(BJ)": -0.78, "ωB97M-V": -0.69, "spread": "0.26 eV (45%)"}, "vibrations": "calculated", "desorption": {"log10_prefactor_per_second_at_400_C": 12.4, "log10_rate_constant_per_second": {"r²SCAN+rVV10": [6.6, 7.9, 8.7], "rev-vdW-DF2": [6.8, 8.1, 8.9], "optB88-vdW": [6.9, 8.1, 8.9], "HSE06-D3(BJ)": [6.1, 7.5, 8.4], "ωB97M-V": [6.3, 7.6, 8.5], "spread": [0.8, 0.6, 0.5]}}}, "fastest_reaction_by_r²SCAN+rVV10_at_400_C": {"equation": "N–H* + SiMe₂Cl₂ → N–SiMe₂Cl* + HCl", "sort": "exchange of its Cl with the face's N–H", "lengths_at_its_top_Å": {"N–H, parting": 1.44, "Si–Cl, parting": 3.31, "Si–N, forming": 1.74}, "earlier_saddle_on_the_way_to_the_bound_molecule_eV": {"r²SCAN+rVV10": 0.03, "rev-vdW-DF2": 0.06, "optB88-vdW": -0.1, "HSE06-D3(BJ)": -0.12, "ωB97M-V": -0.05, "spread": "0.18 eV"}, "reaction_energy_with_the_by_product_in_the_gas_eV": {"r²SCAN+rVV10": -0.2, "rev-vdW-DF2": -0.2, "optB88-vdW": -0.33, "HSE06-D3(BJ)": -0.39, "ωB97M-V": -0.32, "spread": "0.19 eV (95%)"}, "desorption_barrier_of_the_by_product_eV": {"r²SCAN+rVV10": 1.05, "rev-vdW-DF2": 0.95, "optB88-vdW": 1.01, "HSE06-D3(BJ)": 1.12, "ωB97M-V": 1.0, "spread": "0.17 eV (16%)"}, "vibrations": "calculated and estimated", "log10_prefactor_per_second_at_400_C": 13.6, "notes_on_the_results": {"doubts": ["Bonds other than its own changed too, and the energies include that.", "The bound molecule, or a like form of it, lies on its path, past a saddle at +0.03 eV in r²SCAN+rVV10. That saddle counts in the rate from the gas and in desorption, though another way in might be lower. The top that is given is the highest after it, and its vibrations are estimated.", "At its path's end the HCl has given its proton to another atom, so its desorption energy includes its forming again."]}}, "other_reactions": [{"equation": "SiMe₂Cl₂ → SiC₂H₆Cl* + Cl*", "r²SCAN+rVV10": {"reaction_energy_eV": -0.83}, "notes_on_the_results": {"doubts": ["At 400 °C its product mostly falls back."]}}]}}, "inhibitor_layers": {"W(110)": {"form": "a layer of SiC₂H₆ and Cl from SiMe₂Cl₂, held by Si–W bonds (SiMe₂Cl₂ → SiC₂H₆* + 2 Cl*)", "doubts": ["Some of these results are doubtful; see the notes after them."], "molecules_in_the_cell": 3, "molecules_per_nm2": 2.0, "height_Å": 4.5, "bonds_to_the_face_of_its_largest_fragment": {"Si–W": {"for_each_molecule": 3.0, "mean_Å": 2.66}, "C–W": {"for_each_molecule": 0.3, "mean_Å": 2.61}}, "share_of_the_face_hidden_from_above": 0.83, "widest_opening_from_above_Å": 2.4, "widest_opening_with_one_missing_Å": 4.2, "energy_of_adding_the_first_eV": {"r²SCAN+rVV10": -3.56, "rev-vdW-DF2": -3.16, "optB88-vdW": -3.0, "spread": "0.56 eV (16%)"}, "loss_by_heat": {"equation": "C₂H₆Si* → CH₃* + CH₃Si*", "doubts": ["Only the scission of one of each molecule's Si–C bonds was searched. Its other bonds may part far sooner.", "Some of these results are doubtful; see the notes after them."], "reaction_energy_eV": {"r²SCAN+rVV10": -0.12, "rev-vdW-DF2": -0.08, "optB88-vdW": -0.06, "spread": "0.06 eV (50%)"}, "vibrations": "calculated and estimated", "log10_rate_of_crossing_its_top_per_molecule_per_second": {"r²SCAN+rVV10": [9.1, 10.6], "rev-vdW-DF2": [9.7, 10.5, 11.0], "optB88-vdW": [9.7, 10.5, 11.0]}, "notes_on_the_results": {"doubts": ["By r²SCAN+rVV10 at 400 °C its product mostly falls back, so its rate of crossing is an upper limit on its decomposing by this path.", "In C₂H₆Si* → CH₃* + CH₃Si* nothing was followed to the gas. Its products lie where the path ended, which may be far above their lowest places. So the molecule may decompose nearly as fast as it crosses that top."]}}, "notes_on_the_results": {"doubts": ["The program warned of the cell with 2 molecules (density in vacuum).", "The program warned of the cell with 3 molecules (density in vacuum).", "The program warned of the cell with 4 molecules (density in vacuum).", "The program warned of the layer with a hole (density in vacuum)."]}}, "Si₃N₄": {"form": "a layer of SiC₂H₆Cl from SiMe₂Cl₂, held by Si–N bonds, in place of some of the face's H (SiMe₂Cl₂ + H* → SiC₂H₆Cl* + HCl)", "molecules_in_the_cell": 3, "molecules_per_nm2": 2.6, "height_Å": 3.3, "bonds_to_the_face": {"Si–N": {"for_each_molecule": 1.0, "mean_Å": 1.71}}, "share_of_the_face_hidden_from_above": 0.76, "widest_opening_from_above_Å": 4.3, "widest_opening_with_one_missing_Å": 4.8, "face's_protons_left_in_the_cell": {"N–H": 12}, "energy_of_adding_the_first_eV": {"r²SCAN+rVV10": -0.2, "rev-vdW-DF2": -0.19, "optB88-vdW": -0.33, "HSE06-D3(BJ)": -0.38, "ωB97M-V": -0.32, "spread": "0.19 eV (95%)"}, "loss_by_heat": {"equation": "C₂H₇ClNSi* + H* → C₂H₈ClNSi", "doubts": ["Some of these results are doubtful; see the notes after them."], "reaction_energy_with_the_by_product_in_the_gas_eV": {"r²SCAN+rVV10": 3.49, "rev-vdW-DF2": 3.16, "optB88-vdW": 3.45, "HSE06-D3(BJ)": 3.7, "ωB97M-V": 3.75, "spread": "0.59 eV (17%)"}, "vibrations": "calculated", "log10_rate_per_molecule_per_second": {"r²SCAN+rVV10": [-13.5, -6.3, -1.8], "rev-vdW-DF2": [-10.4, -3.9, -0.2], "optB88-vdW": [-13.1, -6.0], "HSE06-D3(BJ)": [-15.6, -7.9, -3.1], "ωB97M-V": [-16.1, -8.3, -3.4]}, "notes_on_the_results": {"doubts": ["The layer is crowded, in that its weakest molecule gains 0.4 eV less than a lone one in r²SCAN+rVV10. Any one molecule's loss can relieve that, so a fast loss may only thin the layer."]}}}}, "precursor_on_a_full_layer": {"W(110)": {"note": "These take the layer as given, though r²SCAN+rVV10 doesn't show it to stay at 250 or 400 or 550 °C.", "cell": "1.48 nm², with 117 atoms in the slab and its layer, 2×2 k-points and a cutoff of 510 eV", "doubts": ["Some of these results are doubtful; see the notes after them."], "not_searched": ["No further reaction was searched, since in the learned potential the precursor reacts freely with the face itself."], "whole_molecule": {"held_by": "bonding of its Cl to the face's W and bonding of its Mo to an inhibitor's Cl", "shortest_distances_Å": {"its Mo to an inhibitor's Cl": 2.63, "its Cl to the face's W": 2.45}, "height_of_its_Mo_above_the_undisturbed_layer's_highest_heavy_atom_Å": 0.0, "bader_charge_of_the_bound_molecule_e": -1.25, "binding_energy_eV": {"r²SCAN+rVV10": -2.79, "rev-vdW-DF2": -2.16, "optB88-vdW": -2.35, "spread": "0.63 eV (23%)"}, "vibrations": "estimated", "desorption": {"log10_prefactor_per_second_at_400_C": 18.7, "log10_rate_constant_per_second": {"r²SCAN+rVV10": [-7.4, 2.1], "rev-vdW-DF2": [3.1, 5.9], "optB88-vdW": [1.7, 4.8]}}}, "fastest_reaction_by_r²SCAN+rVV10_at_400_C": {"equation": "MoCl₅ → MoCl₄* + Cl*", "doubts": ["Some of these results are doubtful; see the notes after them."], "sort": "scission of its Mo–Cl bond", "lengths_at_its_top_Å": {"Mo–Cl, parting": 2.72}, "reaction_energy_eV": {"r²SCAN+rVV10": -4.16, "rev-vdW-DF2": -3.78, "optB88-vdW": -3.6, "spread": "0.56 eV (13%)"}, "vibrations": "from the clean face and estimated", "notes_on_the_results": {"doubts": ["Its saddle wasn't followed down to the reactants and the products.", "The search moved inhibitors by up to 4.1 Å across the face, and the energies include that. No barrier to those moves was calculated, so the layer may block more than this shows."]}}, "other_reactions": [{"equation": "MoCl₅ → its products* (Mo–Cl parted)", "doubts": ["Some of these results are doubtful; see the notes after them."], "r²SCAN+rVV10": {"reaction_energy_eV": -2.27}, "notes_on_the_results": {"doubts": ["No barrier was found.", "At 400 °C its product mostly falls back.", "That nothing hinders its way from the gas is the learned potential's finding alone."]}}], "notes_on_the_results": {"doubts": ["The search moved inhibitors by up to 1.8 Å across the face, and the energies include that. No barrier to those moves was calculated, so the layer may block more than this shows."]}}, "Si₃N₄": {"cell": "1.16 nm², with 132 atoms in the slab and its layer, 1×1 k-points and a cutoff of 510 eV", "doubts": ["Some of these results are doubtful; see the notes after them."], "not_searched": ["The clean face's reaction MoCl₅ → MoCl₅*, with new covalent bonds wasn't searched here."], "whole_molecule": {"held_by": "no bond or hydrogen bond, going by distances", "shortest_distances_Å": {"its Cl to an inhibitor's H": 2.69}, "height_of_its_Mo_above_the_undisturbed_layer's_highest_heavy_atom_Å": 2.2, "bader_charge_of_the_bound_molecule_e": -0.23, "binding_energy_eV": {"r²SCAN+rVV10": -0.61, "rev-vdW-DF2": -0.56, "optB88-vdW": -0.78, "HSE06-D3(BJ)": -0.58, "spread": "0.22 eV (36%)"}, "vibrations": "estimated", "desorption": {"log10_prefactor_per_second_at_400_C": 16.5, "log10_rate_constant_per_second": {"r²SCAN+rVV10": [12.0, 13.0, "at once"], "rev-vdW-DF2": [12.5, "at once", "at once"], "optB88-vdW": [10.4, 11.8, 12.6], "HSE06-D3(BJ)": [12.3, "at once", "at once"], "spread": [2.1, null, null]}}}, "notes_on_the_results": {"doubts": ["D3's coefficients for Mo switch near these structures, by a step of about 0.13 eV for each such atom, so HSE06-D3(BJ)'s values are less sure."]}}}, "precursor_on_a_layer_with_one_molecule_missing": {"W(110)": {"note": "These take the layer as given, though r²SCAN+rVV10 doesn't show it to stay at 250 or 400 or 550 °C.", "cell": "1.48 nm², with 106 atoms in the slab and its layer, 2×2 k-points and a cutoff of 510 eV", "doubts": ["Some of these results are doubtful; see the notes after them."], "not_searched": ["No further reaction was searched, since in the learned potential the precursor reacts freely with the face itself."], "whole_molecule": {"held_by": "bonding of its Mo to the face's W and bonding of its Cl to the face's W", "shortest_distances_Å": {"its Cl to the face's W": 2.44, "its Mo to the face's W": 2.62}, "bader_charge_of_the_bound_molecule_e": -1.72, "binding_energy_eV": {"r²SCAN+rVV10": -6.65, "rev-vdW-DF2": -6.11, "optB88-vdW": -6.06, "spread": "0.59 eV (9%)"}, "vibrations": "estimated", "desorption": {"log10_prefactor_per_second_at_400_C": 18.7, "log10_rate_constant_per_second": {"r²SCAN+rVV10": [-44.6, -30.5, -21.5], "rev-vdW-DF2": [-39.4, -26.5, -18.2], "optB88-vdW": [-38.9, -26.1, -17.9], "spread": [5.7, 4.4, 3.6]}}}, "fastest_reaction_by_r²SCAN+rVV10_at_400_C": {"equation": "MoCl₅ → its products* (Mo–Cl parted)", "doubts": ["Some of these results are doubtful; see the notes after them."], "sort": "the reaction of a pose as DFT relaxed it", "reaction_energy_eV": {"r²SCAN+rVV10": -6.54, "rev-vdW-DF2": -5.96, "optB88-vdW": -5.83, "spread": "0.71 eV (11%)"}, "vibrations": "estimated", "notes_on_the_results": {"doubts": ["No barrier was found on the path to its product. By r²SCAN+rVV10 at 400 °C its product mostly falls back, so its rate rests on the assumed further step, and would be higher if that is quicker.", "That nothing hinders its way from the gas is the learned potential's finding alone.", "The search moved inhibitors by up to 2.6 Å across the face, and the energies include that. No barrier to those moves was calculated, so the layer may block more than this shows."]}}, "notes_on_the_results": {"doubts": ["The search moved inhibitors by up to 3.2 Å across the face, and the energies include that. No barrier to those moves was calculated, so the layer may block more than this shows."]}}, "Si₃N₄": {"cell": "1.16 nm², with 123 atoms in the slab and its layer, 1×1 k-points and a cutoff of 510 eV", "not_searched": ["The clean face's reaction MoCl₅ → MoCl₅*, with new covalent bonds wasn't searched here."], "whole_molecule": {"held_by": "bonding of its Mo to the face's N and hydrogen bonding of its Cl to the face's H", "shortest_distances_Å": {"its Cl to the face's H": 2.3, "its Mo to the face's N": 2.37}, "height_of_its_Mo_above_the_undisturbed_layer's_highest_heavy_atom_Å": 0.2, "bader_charge_of_the_bound_molecule_e": -0.23, "binding_energy_eV": {"r²SCAN+rVV10": -1.19, "rev-vdW-DF2": -1.05, "HSE06-D3(BJ)": -1.39}, "vibrations": "estimated", "desorption": {"log10_prefactor_per_second_at_400_C": 19.1, "log10_rate_constant_per_second": {"r²SCAN+rVV10": [7.7, 10.2, 11.8], "rev-vdW-DF2": [9.0, 11.3, 12.7], "optB88-vdW": [6.6, 9.4, 11.1], "HSE06-D3(BJ)": [5.7, 8.7, 10.6], "spread": [3.3, 2.6, 2.1]}}}, "fastest_reaction_by_r²SCAN+rVV10_at_400_C": {"equation": "N–H* + MoCl₅ → N–MoCl₄* + HCl", "sort": "exchange of its Cl with the face's N–H", "lengths_at_its_top_Å": {"N–H, parting": 1.37, "Mo–Cl, parting": 3.79, "Mo–N, forming": 2.12}, "reaction_energy_with_the_by_product_in_the_gas_eV": {"r²SCAN+rVV10": -0.73, "rev-vdW-DF2": -0.6, "optB88-vdW": -0.79, "HSE06-D3(BJ)": -1.06, "spread": "0.46 eV (63%)"}, "desorption_barrier_of_the_by_product_eV": {"r²SCAN+rVV10": 0.36, "rev-vdW-DF2": 0.32, "optB88-vdW": 0.4, "HSE06-D3(BJ)": 0.35, "spread": "0.08 eV (22%)"}, "vibrations": "calculated and from the clean face and estimated", "log10_prefactor_per_second_at_400_C": 13.2}}}, "comparison": {"about": "These are calculated steps on ideal slabs, and no forecast of whether or where a film grows, even where the methods agree. A rule that we built on such steps called 22 of 50 published cases of selective deposition rightly (44%), where always saying “no selectivity” gets 25. What follows comes from the same states as the rates above. The precursor's uptake is how often an empty site gains it for at least a second. Where the bound molecule stays that long, every collision is assumed to count, less any that a calculated saddle before that state turns back. Otherwise it's the collisions times the chance of its likeliest reaction that leaves its central atom there. It has a range where a product can fall back or carry that atom off, or where the whole molecule, if it ignored its neighbours, would fill most sites but leaves within a second, as the further step that uses that state up takes a second or no time. Where r²SCAN+rVV10 has a by-product leave within that second, its calculated exit is the further step, and gives no range. By our own criterion the inhibitor stays where a lone molecule takes the layer's form within 100 s at 100 Pa, and then can't return to the gas within a second. A form that loses an H to a metal, or an acidic one to a bare metallic nitride's N or a metal's adsorbed O (whose hop to the metal is assumed), stays instead unless it's over 0.2 eV uphill in free energy, with that H adsorbed or gone as H₂ at 0.1 Pa, and always where we lack the H's energy. The layer is then taken to be complete, unless heat removes one of its molecules, or takes one over the top of a scission on a metal (other than a β hydrogen's), within a second, which may only thin it, and the precursor then has no rate. Nor has it where a form that wouldn't last crosses such a top, or loses one of two fragments other than H, sooner than it returns to the gas. Otherwise, where no form stays the surface is taken to be clean, though a few molecules may still break there, and where only another form does, whose layer wasn't calculated, the precursor has no rate. A layer is full by our own cut-off on what a further molecule gains, and a missing molecule's site is as it was before the inhibitor came. Further bonds, cross-links and reactions of a molecule's leftover ligands are left out, and only a few sorts of loss were searched. A form that has given off a by-product is assumed not to return, though on a hydroxylated oxide it might, by taking a neighbouring OH's proton.", "the_inhibitor's_fate": {"W(110)": {"note": "These leave out a possible way of decomposing, which wasn't searched.", "r²SCAN+rVV10": ["thins or decomposes", "thins or decomposes", "thins or decomposes"], "rev-vdW-DF2": ["thins or decomposes", "thins or decomposes", "thins or decomposes"], "optB88-vdW": ["thins or decomposes", "thins or decomposes", "thins or decomposes"]}, "Si₃N₄": {"r²SCAN+rVV10": ["stays", "stays", "stays"], "rev-vdW-DF2": ["stays", "stays", "stays"], "optB88-vdW": ["stays", "stays", "stays"], "HSE06-D3(BJ)": ["stays", "stays", "stays"], "ωB97M-V": ["stays", "stays", "stays"]}}, "log10_of_the_precursor's_uptake_on_W(110)_over_that_on_Si₃N₄": {"without the inhibitor": {"r²SCAN+rVV10": [0.0, 0.1, 0.5], "rev-vdW-DF2": [0.0, 0.5, "0.4 to 1.4"], "optB88-vdW": [0.0, 0.0]}}, "at_400_C": {"the inhibitor": "By r²SCAN+rVV10, on W(110) the inhibitor thins or decomposes, and on Si₃N₄ it stays. On W(110) heat breaks up a better-held molecule of the layer in very roughly 10^-10 s (C₂H₆Si* → CH₃* + CH₃Si*, -0.1 eV), though its fragments may rejoin. What that leaves can differ from the calculated gap. On Si₃N₄ each of its molecules keeps a reactive group on its Si, whose further reactions are left out. On Si₃N₄ no rate is given for the layer's loss by H₂.", "without the inhibitor": "By r²SCAN+rVV10, on W(110) the precursor binds by 6.8 eV and stays, and is assumed to be taken up at every collision, which is an upper limit, as any barrier on its way in is left out. On Si₃N₄ the precursor is taken up by reacting (N–H* + MoCl₅ → N–MoCl₄* + HCl), at about 10^4 s⁻¹. On Si₃N₄ that uptake is an empty site's, but most sites hold the whole molecule, and so react at about 10^2 s⁻¹. Its calculated uptake is within tenfold on the two by all 3 methods. It's over 1 s⁻¹ on both by all 3 methods."}}, "run_times": {"about": "Measured hours of all the calculations that this pair draws on, most of which other records share. A card is a GPU.", "programs": ["dft", "dft", "PET-MAD-S 1.6.0", "simple-dftd3 1.7"], "r²SCAN+rVV10": {"core_hours": 896.58}, "rev-vdW-DF2": {"core_hours": 136.06}, "optB88-vdW": {"core_hours": 105.97}, "HSE06-D3(BJ)": {"core_hours": 58.8, "card_hours": 0.07}, "ωB97M-V": {"core_hours": 79.57, "card_hours": 0.01}, "searches, and other runs": {"core_hours": 301.93, "card_hours": 0.16}}}